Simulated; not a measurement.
{"formula": "Cd3ZnSe4", "space_group": "P-43m", "property": "point defect", "of": {"defect": "Mn on Zn's site"}, "method": {"name": "HSE06 supercell at one k-point, with the atoms held where r²SCAN+rVV10 left them after a search in PBEsol, and corrected for its size", "program": "VASP 6.6.1, with our DFT code for the band gap and the permittivities, and pydefect 0.10.1 for the correction", "known_error": "Twelve levels of V to Ni in five semiconductors, none an oxide or halide, lay 0.2 eV too near the valence band on average and up to 0.75."}, "notes": ["Charges from +3 to −3 were calculated, in a supercell of 48 atoms whose images lie 10.4 Å apart. There, at one mean-value k-point, away from Γ, VASP relaxed 34 defect structures with PBEsol, and then, with r²SCAN+rVV10, the best at each charge that the defect held. A relaxation stops, often at its first step in the second functional, once it is predicted to gain under 4 meV more in the first or 8 meV in the second, and that gain is counted. One that runs out of steps may have up to 50 meV left. The size correction (after Kumagai and Oba) uses a static permittivity of 9.8.", "Where Mn has a partly filled d or f shell, its levels are less sure, since its structures and spins are r²SCAN's, and a hybrid too can misplace such a shell.", "Only the nearest neighbours are listed, so longer bonds may be left out.", "The remaining notes are on the crystal's structure and ground state.", "The gap in r²SCAN+rVV10 is typically 20 to 30% too narrow, by our tests."], "structure": {"cell": {"a": 5.984}, "sites": [["Cd", "3c", 0, 0.5, 0.5], ["Zn", "1a", 0, 0, 0], ["Se", "4e", 0.2376, 0.2376, 0.2376]], "relaxed_in": "r²SCAN+rVV10", "starting_structure": "a calculated one from the Materials Project"}, "values": {"host_band_gap_eV": 1.7, "stable_charges": [0], "transition_levels": []}, "ground_state": {"method": "r²SCAN+rVV10", "program": "our DFT code", "energy_above_hull_meV_per_atom": 9, "magnetic_order": "none"}, "notes_on_the_results": {"notes": ["VASP then ran HSE06 on two of the defect's structures and on the perfect cell, with the atoms held. Those are the states that were stable in r²SCAN or might become so, and the hybrid hasn't tested any other charge. The valence-band top is the perfect cell's highest level, moved by r²SCAN's step from its k-point to the true top, and the gap of 1.7 eV is HSE06's by our DFT code.", "The defect is neutral at every Fermi level, with no level found in the gap. No positive state was found to be stable in the gap (though the crossing (+1/0) lies only 0.34 eV inside the valence band). No negative state was found to be stable in the gap.", "Counting from the valence-band top, the study from r²SCAN+rVV10's energies, in the same gap, has no level in the gap.", "At a charge of 0, with five unpaired electrons and 98% of the atoms' spin on one Mn, it has 4 Se at 2.53 Å, where Zn had 4 Se at 2.46 Å."]}, "run_times": {"this_property": ["Our DFT code, r²SCAN single point, 2 runs (8 atoms): 8 s (54 k-points) and 8 s (256 k-points) on 4 vCPUs (AMD EPYC).", "Our DFT code, r²SCAN single point with band energies, 3 runs (8 atoms): from 5 s (5×5×5 k-mesh, bands at 4 k-points) to 9 s (54 k-points, bands at 19 k-points) on 4 vCPUs (AMD EPYC), summing to 21 s.", "Our DFT code, HSE06 single point (8 atoms, 5×5×5 k-mesh): 32 s on 16 vCPUs (AMD EPYC).", "Our DFT code, r²SCAN DFPT Γ-point phonons, permittivity and Born charges with their ground state (8 atoms, 108 k-points, 500-point k-mesh for the density and further k-points of its own for the field's response): 44 s on 16 vCPUs (AMD EPYC).", "pydefect, finite-size charge corrections, 37 runs: 1 to 4 s each on 4 vCPUs, summing to 99 s.", "Its runs, timed or not, include those on the perfect crystal, and the semilocal search for the defect's structures."]}}